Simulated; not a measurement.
{"material": "ZrVSi on GaAs(001)", "family": "metallic compounds on III–V and II–VI semiconductors", "design": {"semiconductor": "GaAs", "face": "(001)", "contact": "ZrVSi"}, "name": "ZrVSi on GaAs(001)", "semiconductor": "GaAs", "semiconductor_face": "(001)", "contact": "ZrVSi", "contact_structure": "relaxed from COD 9008332", "contact_space_group": "P4/nmm", "spin": "none, so any magnetic order is left out", "terminating_element": null, "segregated_element": null, "method": "Periodic cells of alternating semiconductor and contact, each with two interfaces and its own orientation of the contact, which takes the strain. The learned potential PET-MAD chose each cell's endings and arrangement. Our DFT code then relaxed all but the semiconductor's middle in r²SCAN (PAW, 480 eV). A barrier joins r²SCAN's Fermi level to the bulk's HSE06 band edges through the electrostatic potential in that middle, with spin–orbit coupling in the valence edge. It and the interface energy are means of the cell's two interfaces. The interface energy is against the bulk semiconductor and the strained contact, whose strain energy is the learned potential's, at the chemical potentials given, which are in the middle of any range that is left free, and against the pure element for any added atoms. That with no reservoir has each cell at the potentials that favour it least, of those that the two crystals allow. A relaxation has settled once its forces are under 0.12 eV/Å and the next step promises under 0.03 eV, or once they are under 0.35 eV/Å and two steps have gained under 0.03 eV.", "check_against_measurements": {"summary": "This method failed its comparison with measurements on such contacts. Against 47 published barriers of cleanly laid contacts on III–V crystals, nearly all pure metals and two on an antimony-covered face, it was 0.30 eV off (root mean square), and 0.19 eV too low on average. The difference between two contacts on one crystal was 0.22 eV off, which is worse than the 0.17 eV of predicting none, though the difference between two semiconductors under one metal did beat that. These compounds, the ordered alloys and interface energies are unchecked. So these values are this method's, and aren't known to be a real contact's.", "properties": {}}, "notes": ["arsenic's chemical potential is against its layers as r²SCAN relaxed them, which lie much further apart than in grey arsenic", "every interface is clean and at 0 K; the search lets the outer 3 to 4 Å of each crystal mix, which for a reactive metal can take up most or all of the contact, as that may be only 11 Å thick", "the search is short and can miss the lowest arrangement, and the barriers have no image lowering or band bending", "the k-mesh is shifted to leave out the zone's centre, so states at a band's very edge aren't sampled; a negative barrier means that the Fermi level lies in the band, and its size is rough", "VASP supplied the band edges' small steps from the k-mesh to the true extrema, and the spin–orbit shift"], "caution": "Some of these results are doubtful; see the notes after them.", "electron_barrier_eV": 0.52, "hole_barrier_eV": 0.7, "hse06_band_gap_eV": 1.23, "interface_energy_J_per_m2": -0.49, "interface_energy_with_no_reservoir_J_per_m2": 2.07, "values_are": "means over the cells", "cells_without_a_result": 0, "barrier_standard_error_eV": 0.14, "barrier_standard_error_is": "from the 0.14 eV by which such a contact's cells usually scatter", "chemical_potentials_against_the_elements_eV": {"Ga": -0.45, "As": -0.45, "Zr": -0.81, "V": -0.81, "Si": -0.81}, "cells": [{"contact_face": "(001)", "contact_strains_percent": [-2.5, -2.5], "area_angstrom2": 64.3, "formula": "As38Ga32Si20V20Zr31", "electron_barrier_eV": 0.52, "hole_barrier_eV": 0.7, "interface_energy_J_per_m2": -0.49, "rough_electron_barriers_at_the_semiconductors_upper_and_lower_faces_from_the_field_in_its_middle_eV": [0.64, 0.41], "k_mesh": [4, 4, 1], "largest_force_eV_per_angstrom": 0.098, "relaxation_settled": true, "thickest_mixed_layer_angstrom": 2.5, "contact_atoms": 71, "contact_atoms_over_3.6_angstrom_from_the_semiconductors": 50, "structure_from_the_learned_potential": {"lattice_angstrom": [[8.019, 0.0, 0.0], [0.0, 8.019, 0.0], [3.401, 1.642, 42.332]], "species": ["Si", "Si", "Si", "Si", "Si", "Zr", "Zr", "Zr", "Zr", "Zr", "Zr", "Zr", "Zr", "Zr", "Zr", "As", "As", "As", "As", "As", "Ga", "Ga", "Ga", "Ga", "Zr", "As", "As", "As", "As", "Ga", "Ga", "Ga", "Ga", "As", "As", "As", "As", "Ga", "Ga", "Ga", "Ga", "As", "As", "As", "As", "Ga", "Ga", "Ga", "Ga", "As", "As", "As", "As", "Ga", "Ga", "Ga", "Ga", "As", "As", "As", "As", "Ga", "Ga", "Ga", "Ga", "As", "As", "As", "As", "Ga", "Ga", "Ga", "Ga", "As", "As", "As", "As", "Ga", "Ga", "Ga", "Ga", "As", "As", "As", "As", "As", "Zr", "Zr", "Zr", "Zr", "Zr", "Zr", "Zr", "Zr", "Zr", "Zr", "Si", "Si", "Si", "Si", "Si", "V", "V", "V", "V", "V", "V", "V", "V", "V", "V", "Si", "Si", "Si", "Si", "Si", "Zr", "Zr", "Zr", "Zr", "Zr", "Zr", "Zr", "Zr", "Zr", "Zr", "Si", "Si", "Si", "Si", "Si", "V", "V", "V", "V", "V", "V", "V", "V", "V", "V"], "cartesian_positions_angstrom": [[3.199, 3.593, -15.758], [4.809, 0.404, -15.757], [1.588, 6.813, -15.752], [6.42, 5.204, -15.751], [8.014, 1.999, -15.731], [4.004, 6.009, -15.052], [2.394, 1.204, -14.931], [5.614, 2.795, -14.93], [0.789, 4.405, -14.921], [7.219, 7.613, -14.92], [3.181, 3.589, -12.936], [4.83, 0.412, -12.934], [1.604, 6.804, -12.892], [6.403, 5.219, -12.888], [8.014, 2.001, -12.819], [4.003, 6.014, -12.337], [2.452, 1.166, -12.031], [5.556, 2.839, -12.027], [0.763, 4.419, -12.006], [7.245, 7.605, -12.004], [5.239, 5.831, -10.002], [2.763, 6.18, -9.994], [6.724, 2.01, -9.92], [1.291, 1.99, -9.917], [8.01, 6.008, -9.819], [6.062, 7.976, -8.664], [1.956, 4.043, -8.658], [1.856, 0.028, -8.515], [6.17, 3.969, -8.513], [4.017, 4.014, -7.179], [4.006, 8.012, -7.176], [7.94, -0.004, -7.023], [0.078, 4.008, -7.018], [4.01, 6.012, -5.733], [4.01, 2.003, -5.734], [8.02, 6.013, -5.633], [8.02, 2.001, -5.64], [6.015, 2.005, -4.253], [6.015, 6.015, -4.253], [2.005, 2.005, -4.253], [2.005, 6.015, -4.253], [6.015, 4.01, -2.835], [6.015, 0.0, -2.835], [2.005, 4.01, -2.835], [2.005, 0.0, -2.835], [0.0, 0.0, -1.418], [0.0, 4.01, -1.418], [4.01, 0.0, -1.418], [4.01, 4.01, -1.418], [0.0, 2.005, 0.0], [0.0, 6.015, 0.0], [4.01, 2.005, 0.0], [4.01, 6.015, 0.0], [2.005, 6.015, 1.418], [2.005, 2.005, 1.418], [6.015, 6.015, 1.418], [6.015, 2.005, 1.418], [2.005, 0.0, 2.835], [2.005, 4.01, 2.835], [6.015, 0.0, 2.835], [6.015, 4.01, 2.835], [4.01, 4.01, 4.253], [4.01, 0.0, 4.253], [8.019, 4.01, 4.253], [8.019, 0.0, 4.253], [4.008, 6.007, 5.687], [3.991, 2.009, 5.676], [8.025, 6.013, 5.631], [8.026, 2.008, 5.709], [6.061, 5.977, 7.059], [5.982, 1.964, 7.09], [1.962, 6.075, 7.079], [2.025, 2.048, 7.152], [6.083, 7.961, 8.469], [1.942, 4.109, 8.553], [5.962, 3.969, 8.541], [2.038, 0.028, 8.583], [4.1, 7.374, 9.787], [3.974, 4.744, 9.799], [7.923, 3.993, 10.009], [0.03, 7.914, 10.034], [0.193, 2.042, 11.746], [4.99, 0.482, 11.908], [6.648, 5.27, 11.943], [3.39, 3.583, 11.945], [1.754, 6.82, 12.026], [4.199, 6.044, 12.65], [7.39, 7.672, 12.766], [2.574, 1.22, 12.777], [5.806, 2.84, 12.783], [1.004, 4.431, 12.808], [0.182, 2.039, 14.772], [4.984, 0.427, 14.794], [6.607, 5.24, 14.808], [3.405, 3.646, 14.805], [1.787, 6.849, 14.835], [4.2, 6.046, 15.596], [5.803, 2.831, 15.61], [2.585, 1.241, 15.612], [7.396, 7.655, 15.618], [0.993, 4.435, 15.622], [0.982, 0.435, 17.421], [5.792, 6.846, 17.418], [2.597, 5.245, 17.42], [7.402, 3.635, 17.419], [4.193, 2.036, 17.417], [6.597, 1.234, 17.421], [3.392, 7.651, 17.416], [0.182, 6.046, 17.423], [4.998, 4.442, 17.415], [1.789, 2.838, 17.424], [0.186, 2.035, 19.224], [4.996, 0.431, 19.222], [1.791, 6.848, 19.221], [6.602, 5.242, 19.221], [3.396, 3.64, 19.222], [7.403, 7.649, 20.072], [4.196, 6.046, 20.072], [0.989, 4.442, 20.071], [5.8, 2.837, 20.071], [2.592, 1.236, 20.072], [0.186, 2.038, 22.119], [4.997, 0.431, 22.118], [1.792, 6.849, 22.118], [6.602, 5.243, 22.118], [3.394, 3.64, 22.118], [7.404, 7.65, 22.969], [4.196, 6.043, 22.971], [0.991, 4.443, 22.97], [5.797, 2.837, 22.97], [2.593, 1.237, 22.971], [0.991, 0.437, 24.765], [5.793, 6.843, 24.764], [2.597, 5.241, 24.776], [7.402, 3.64, 24.767], [4.187, 2.039, 24.776], [6.594, 1.238, 24.764], [3.393, 7.65, 24.771], [0.192, 6.044, 24.765], [4.991, 4.435, 24.775], [1.794, 2.846, 24.776]]}, "structure_relaxed_in_r2scan": {"lattice_angstrom": [[8.019, 0.0, 0.0], [0.0, 8.019, 0.0], [3.41, 1.636, 42.353]], "species": ["Si", "Si", "Si", "Si", "Si", "Zr", "Zr", "Zr", "Zr", "Zr", "Zr", "Zr", "Zr", "Zr", "Zr", "As", "As", "As", "As", "As", "Ga", "Ga", "Ga", "Ga", "Zr", "As", "As", "As", "As", "Ga", "Ga", "Ga", "Ga", "As", "As", "As", "As", "Ga", "Ga", "Ga", "Ga", "As", "As", "As", "As", "Ga", "Ga", "Ga", "Ga", "As", "As", "As", "As", "Ga", "Ga", "Ga", "Ga", "As", "As", "As", "As", "Ga", "Ga", "Ga", "Ga", "As", "As", "As", "As", "Ga", "Ga", "Ga", "Ga", "As", "As", "As", "As", "Ga", "Ga", "Ga", "Ga", "As", "As", "As", "As", "As", "Zr", "Zr", "Zr", "Zr", "Zr", "Zr", "Zr", "Zr", "Zr", "Zr", "Si", "Si", "Si", "Si", "Si", "V", "V", "V", "V", "V", "V", "V", "V", "V", "V", "Si", "Si", "Si", "Si", "Si", "Zr", "Zr", "Zr", "Zr", "Zr", "Zr", "Zr", "Zr", "Zr", "Zr", "Si", "Si", "Si", "Si", "Si", "V", "V", "V", "V", "V", "V", "V", "V", "V", "V"], "cartesian_positions_angstrom": [[3.202, 3.595, -15.805], [4.804, 0.414, -15.804], [1.581, 6.82, -15.792], [6.424, 5.207, -15.793], [8.012, 2.004, -15.777], [4.003, 6.014, -15.067], [2.388, 1.212, -14.94], [5.616, 2.797, -14.938], [0.797, 4.405, -14.936], [7.209, 7.623, -14.935], [3.187, 3.596, -12.978], [4.817, 0.413, -12.978], [1.6, 6.805, -12.92], [6.406, 5.222, -12.919], [8.012, 2.004, -12.894], [4.002, 6.014, -12.35], [2.435, 1.187, -12.012], [5.569, 2.82, -12.01], [0.772, 4.408, -12.021], [7.233, 7.62, -12.022], [5.262, 5.872, -10.017], [2.741, 6.161, -10.017], [6.735, 2.051, -9.901], [1.276, 1.962, -9.902], [8.011, 6.015, -9.89], [6.062, 8.018, -8.636], [1.951, 4.013, -8.636], [1.842, 0.011, -8.48], [6.174, 4.004, -8.481], [4.017, 4.0, -7.183], [3.999, 8.032, -7.181], [7.934, 0.008, -7.009], [0.082, 4.001, -7.008], [4.01, 6.015, -5.736], [4.01, 2.007, -5.718], [8.02, 6.015, -5.629], [8.019, 2.005, -5.613], [6.015, 2.005, -4.253], [6.015, 6.015, -4.253], [2.005, 2.005, -4.253], [2.005, 6.015, -4.253], [6.015, 4.01, -2.835], [6.015, 0.0, -2.835], [2.005, 4.01, -2.835], [2.005, 0.0, -2.835], [0.0, 0.0, -1.418], [0.0, 4.01, -1.418], [4.01, 0.0, -1.418], [4.01, 4.01, -1.418], [0.0, 2.005, 0.0], [0.0, 6.015, 0.0], [4.01, 2.005, 0.0], [4.01, 6.015, 0.0], [2.005, 6.015, 1.418], [2.005, 2.005, 1.418], [6.015, 6.015, 1.418], [6.015, 2.005, 1.418], [2.005, 0.0, 2.835], [2.005, 4.01, 2.835], [6.015, 0.0, 2.835], [6.015, 4.01, 2.835], [4.01, 4.01, 4.253], [4.01, 0.0, 4.253], [8.019, 4.01, 4.253], [8.019, 0.0, 4.253], [3.978, 6.003, 5.687], [3.951, 2.014, 5.664], [8.015, 6.012, 5.624], [8.013, 2.011, 5.703], [6.038, 5.961, 7.038], [5.946, 1.961, 7.055], [1.931, 6.096, 7.101], [1.993, 2.028, 7.179], [6.013, 7.959, 8.398], [1.914, 4.115, 8.561], [5.913, 3.95, 8.509], [1.967, 0.028, 8.619], [4.069, 7.365, 9.803], [3.951, 4.77, 9.823], [7.87, 3.903, 9.97], [-0.127, 7.877, 10.031], [0.233, 2.065, 11.739], [5.021, 0.47, 11.89], [6.708, 5.264, 11.871], [3.434, 3.594, 11.944], [1.822, 6.821, 12.018], [4.247, 6.038, 12.703], [7.443, 7.671, 12.758], [2.606, 1.223, 12.804], [5.846, 2.839, 12.822], [1.052, 4.46, 12.884], [0.213, 2.045, 14.761], [5.01, 0.436, 14.782], [6.648, 5.236, 14.797], [3.44, 3.643, 14.805], [1.817, 6.85, 14.843], [4.233, 6.049, 15.624], [5.832, 2.835, 15.641], [2.61, 1.243, 15.645], [7.42, 7.66, 15.63], [1.022, 4.432, 15.657], [1.002, 0.431, 17.432], [5.818, 6.856, 17.432], [2.622, 5.245, 17.433], [7.425, 3.634, 17.431], [4.22, 2.041, 17.431], [6.623, 1.233, 17.43], [3.422, 7.654, 17.431], [0.199, 6.047, 17.429], [5.017, 4.445, 17.428], [1.809, 2.831, 17.44], [0.201, 2.034, 19.221], [5.015, 0.433, 19.218], [1.807, 6.848, 19.211], [6.615, 5.244, 19.214], [3.411, 3.643, 19.217], [7.42, 7.647, 20.093], [4.211, 6.047, 20.098], [1.0, 4.444, 20.093], [5.814, 2.838, 20.094], [2.607, 1.234, 20.096], [0.196, 2.037, 22.101], [5.008, 0.431, 22.097], [1.801, 6.849, 22.096], [6.613, 5.243, 22.098], [3.404, 3.641, 22.097], [7.413, 7.65, 22.981], [4.206, 6.044, 22.977], [1.001, 4.444, 22.976], [5.806, 2.836, 22.976], [2.6, 1.237, 22.976], [0.999, 0.442, 24.761], [5.806, 6.838, 24.762], [2.614, 5.241, 24.768], [7.412, 3.64, 24.761], [4.191, 2.04, 24.767], [6.594, 1.235, 24.761], [3.403, 7.651, 24.76], [0.212, 6.045, 24.76], [5.002, 4.428, 24.767], [1.803, 2.852, 24.767]]}}], "notes_on_the_results": {"notes": ["in cell 1 the two interfaces together are rich in the semiconductor's anions, as the search could choose among a face's endings and add atoms; a real contact with fewer to draw on could have another barrier", "in its cell the two crystals have mixed, so the interface isn't abrupt: the barrier there is that of the mixed layer found, and not of the contact's own crystal and face, and the interface energy includes the heat of that reaction, as far as this thin cell and short search let it go", "the search could add or remove atoms at the chemical potentials given, as if from a reservoir, and the interface energy includes what that gained; had the two crystals been their only source, with pure elements left over, the same cells would give 2.07 J/m², or less if those elements reacted in turn", "the calculated gap is 0.2 to 0.4 eV narrower than the measured one"]}, "run_times": ["structure search with the learned potential PET-MAD (141 atoms): 550 s on 16 vCPUs (Intel Xeon).", "r²SCAN relaxation in our DFT code (141 atoms): 153 s on 16 vCPUs (AMD EPYC).", "r²SCAN single point in our DFT code (141 atoms): 1,238 s on 16 vCPUs (AMD EPYC)."]}